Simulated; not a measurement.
{"formula": "BaNiNp2S4", "space_group": "Cmcm", "property": "Mössbauer parameters", "of": {"nucleus": "237Np"}, "method": {"name": "r²SCAN", "program": "dft", "known_error": "In our tests its isomer shifts missed 6 measured ones by 6 mm/s on average, of a range of 92."}, "notes": ["The parameters are for atoms at rest. They are calculated with harder PAW data than usual. Velocities are for the γ ray of 59.54 keV. The coupling is eQVzz, for the ground level's tabulated quadrupole moment Q of +3886 mb (Stone, IAEA, INDC(NDS)-0833, 2021).", "The isomer shift is against NpAl₂, from the density at the nucleus by a straight line that is fitted to the measured shifts of 6 sites. So few sites, of which only one is in a metal, make the known error itself unsure. The one of Np(VI) was missed by 16 mm/s when it was left out of the fit. We haven't compared this nucleus's calculated couplings with measured ones.", "Spin–orbit coupling is left out, which can move the gradients at and beside Np. In our tests it moved some heavy elements' by next to nothing, and Bi's in Bi₂Se₃ by over half.", "The gradients are those of the magnetic state, whose order, uneven filling of the orbitals or slight distortion can give a site a gradient or an asymmetry that the structure's symmetry forbids.", "The remaining notes are on the crystal's structure and ground state.", "A partly filled 5f shell has several states in r²SCAN, and a calculation can end in one that is up to 0.1 eV per atom above the lowest, with another gap and another ranking of the magnetic orders. In our tests, r²SCAN's volumes for metals with moments on uranium, plutonium or americium ran from 6% too small to 15% too large.", "The ground state's moments on neptunium are the spins alone, without the orbital moments that spin–orbit coupling brings. The real moments on neptunium, and their order, may be quite different, and in many such metals they vanish.", "DFT can miss strong correlation in the 5f bands of neptunium, so the real states at the Fermi level may be quite different.", "r²SCAN can give a metal moments that are too large, or that the real one lacks, and can choose the wrong order."], "caution": "The crystal's structure or ground state is in some doubt; see the notes after the results.", "structure": {"cell": {"a": 4.015, "b": 13.592, "c": 13.648}, "sites": [["Ba", "4c", 0, 0.1011, 0.25], ["Ni", "4c", 0, 0.8366, 0.25], ["Np", "8f", 0, 0.3637, 0.0622], ["S", "4a", 0, 0, 0], ["S", "4c", 0, 0.4269, 0.25], ["S", "8f", 0, 0.268, 0.6203]], "relaxed_in": "r²SCAN", "starting_structure": "a calculated one from the Alexandria database"}, "values": {"sites": {"Np": {"isomer_shift_mm_per_s": 24, "quadrupole_coupling_mm_per_s": null}}}, "ground_state": {"method": "r²SCAN", "program": "dft", "energy_above_hull_meV_per_atom": 34, "magnetic_order": "ferromagnetic", "kind_of_order_is_decided_in_this_method": false}, "notes_on_the_results": {"notes": ["At Np the calculation gives a quadrupole coupling eQVzz of +9.25 mm/s, from Vzz = +4.73 at 88° to its shortest bond (to S) and η = 0.86, with Vzz in 10²¹ V/m².", "No quadrupole coupling is given as a value, since the f shell may be partly filled, and this calculation can't be relied on for which of its orbitals are filled.", "No hyperfine field is given, since at Np it usually comes mostly from the 5f electrons' orbital moment, which needs spin–orbit coupling.", "The remaining notes are on the crystal's structure and ground state.", "The magnetic order is undecided, since the lowest states are too close to rank with confidence.", "Spin–orbit coupling takes the ground state's density of states at the Fermi level from 0.12 to 0.14 per eV per atom."]}, "run_times": {"this_property": ["r²SCAN single point with electric field gradients, 2 runs (16 atoms, spin-polarised, 800 eV cutoff): 8.5 min (240 k-points) and 15 min (576 k-points) on 16 vCPUs (Intel Xeon)."]}}